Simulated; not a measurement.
{"formula": "MgVO(AsO4)", "space_group": "P2_12_12_1", "property": "refractive index and optical absorption", "method": {"name": "r²SCAN by independent particles, moved to HSE06's gap, without excitons, local fields, phonons or spin–orbit coupling", "program": "dft", "known_error": "We have no test on magnets, and in our tests on 54 other crystals with direct gaps over 1.2 eV, it missed the refractive index measured below the gap by 3% on average."}, "notes": ["The onsets share the error of HSE06's gap. In our tests on seven magnetic oxides of Ti or V, HSE06's gap was 0.9 to 2.2 eV wider than the measured one.", "The remaining notes are on the crystal's structure and ground state.", "r²SCAN can choose the wrong magnetic order, or give one to a crystal that really has none."], "caution": "Some of these results are doubtful; see the notes after them.", "values": {"refractive_index_at_long_wavelengths": 1.77, "electronic_permittivity": 3.13, "refractive_index_at_589_nm": 1.8, "refractive_index_at_589_nm_by_polarisation": {"along a": 1.88, "along b": 1.75, "along c": 1.77}, "birefringence_at_long_wavelengths": 0.117, "birefringence_at_589_nm": 0.132, "abbe_number": 33, "onset_of_direct_absorption_at_1_per_μm_eV": 3.14, "onset_above_band_gap_eV": 0.03, "onset_of_direct_absorption_at_10_per_μm_eV": 5.87, "direct_absorption_at_589_nm_per_μm": 0, "efficiency_of_an_ideal_solar_cell_0.5_μm_thick_by_direct_absorption_percent": 1.8}, "structure": {"cell": {"a": 6.031, "b": 8.139, "c": 8.254}, "sites": [["Mg", "4a", 0.1242, 0.162, 0.3217], ["V", "4a", 0.2417, 0.7566, 0.4915], ["As", "4a", -0.0014, 0.076, 0.6909], ["O", "4a", -0.0009, 0.1507, 0.1058], ["O", "4a", 0.011, 0.3824, 0.8862], ["O", "4a", 0.0256, 0.2109, 0.5403], ["O", "4a", 0.2381, 0.6257, 0.7112], ["O", "4a", 0.2207, 0.0649, 0.8196]], "relaxed_in": "r²SCAN", "starting_structure": "a calculated one from the Materials Project"}, "ground_state": {"method": "r²SCAN", "program": "dft", "energy_above_hull_meV_per_atom": 167, "magnetic_order": "antiferromagnetic"}, "notes_on_the_results": {"notes": ["Every transition is moved up by 2.26 eV, which makes the least direct gap 3.12 eV, as in HSE06. That is also its band gap, to within 0.02 eV.", "The transition across r²SCAN's least direct gap is forbidden or nearly so: its Kane energy 2|p|²/m is under 0.01 eV. No transition at that point up to 3.0 eV higher has a mean Kane energy of 1 eV.", "The polarisations' onsets lie close together: their spread, from where one reaches 1 per μm to where all do, is 0.02 eV.", "Up to 10 eV, the mean ε₂, smoothed by 0.1 eV, has peaks of 0.18 at 3.7 eV, 0.65 at 5.0 eV, 1.9 at 6.0 eV and 1.1 at 6.5 eV.", "Sunlight (AM1.5G) offers 1.3 mA/cm² above the band gap of 3.11 eV, of which a film 500 nm thick on a mirror, with no reflection at its front, absorbs 0.7. With only the radiative loss of a perfect absorber with that gap, a film's efficiency would be 1.8%. That is as uncertain as the absorption near the edge.", "The shift exceeds the gap that it corrects, so the strength of the absorption near the edge is uncertain. Where that absorption is strong, the index is uncertain too, even at long wavelengths. In a magnet one shift for all transitions is crude, and those within an ion's own shell, which colour many such crystals, are missing. Its magnetic order, with its orbitals, has less symmetry than the given structure, and so adds to any difference between polarisations. Domains, or warmth, would average that part out.", "The order of its spins splits polarisations that the given structure makes alike, so the spread of the onsets is unsure, and the birefringence may owe something to that order.", "The remaining notes are on the crystal's structure and ground state.", "In its magnetic order, a distortion shifts atoms by up to 0.03 Å, which is averaged out in the structure that is given.", "Without a U, the gap in r²SCAN of a compound with moments on an open d shell can be several times too narrow."]}, "run_times": {"this_property": ["HSE06 single point with band energies (64 atoms, 8 k-points, bands at 5 k-points, spin-polarised): 7.8 min on 32 vCPUs (Intel Xeon).", "r²SCAN single point with independent-particle optics (64 atoms, 54 k-points, 491 bands, k·p interpolation between the k-points, spin-polarised): 4.0 min on 16 vCPUs (AMD EPYC).", "r²SCAN single point with independent-particle optics (64 atoms, 54 k-points, 1 k-point for the optics, 120 empty bands, spin-polarised): 17 min on 16 vCPUs (Intel Xeon).", "Together these used 9.8 vCPU-hours."]}}